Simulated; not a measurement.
{"formula": "NbMn3", "space_group": "R-3m", "property": "magnetic ground state among collinear orders", "method": {"name": "r²SCAN", "program": "dft", "known_error": "On metals of V to Ni other than oxides and halides in our tests, it told rightly whether a magnet has a net moment or is an antiferromagnet in 82 of 96, made strong magnets' net moments 14% too large on average, and gave moments to 13 of 22 that have no magnetic order. Its competing phases and elements may have used any of our builds. Put on one zero, their energies agreed within 0.13 meV per atom in nine of ten, but about one magnetic run in fifty ended in another state."}, "notes": ["The moments are spins alone, and a site's is that within a sphere whose radius is about 0.4 of its atom's shortest bond.", "A label such as Nb2 counts that element's sites, in the structure's order.", "Plain r²SCAN's moments in the antiferromagnetic metals that we tested were about right where the measured ones are large, but 1 to 2 μB too high where those are about 2 μB or less. Plain r²SCAN also gives moments, small or large, to many metals that have no magnetic order.", "r²SCAN's large moments on Mn made several metals' volumes over 5% too large in our tests."], "caution": "Some of these results are doubtful; see the notes after them.", "structure": {"cell": {"a": 5.001, "c": 24.087}, "sites": [["Nb", "3a", 0, 0, 0], ["Nb", "6c", 0, 0, 0.1409], ["Mn", "3b", 0, 0, 0.5], ["Mn", "6c", 0, 0, 0.3366], ["Mn", "18h", 0.1617, 0.8383, 0.2479]], "relaxed_in": "r²SCAN", "starting_structure": "a calculated one from the Alexandria database"}, "values": {"magnetic_order": "antiferromagnetic", "kind_of_order_is_decided_in_this_method": true, "net_moment_μB_per_formula_unit": 0.0, "site_moments_μB": {"Nb2": [0.2, -0.2], "Mn1": [2.73, -2.73], "Mn2": [3.2, -3.2], "Mn3": [2.98, -2.98, 2.86, -2.86]}, "list_of_orders": [{"order": "the ground state's order (spins opposed in 2/3 of the Mn3–Mn3 pairs at 2.43 Å and all of the Mn1–Mn3 pairs at 2.46 Å)", "energy_meV_per_magnetic_atom": -234}, {"order": "spins opposed in none of the Mn3–Mn3 pairs at 2.43 Å and all of the Mn1–Mn3 pairs at 2.46 Å", "energy_meV_per_magnetic_atom": -190}, {"order": "spins opposed in 2/3 of the Mn3–Mn3 pairs at 2.43 Å and 2/3 of the Mn1–Mn3 pairs at 2.46 Å", "energy_meV_per_magnetic_atom": -190}, {"order": "parallel spins on Mn1, Mn2 and Mn3 with Nb1 and Nb2 opposed", "energy_meV_per_magnetic_atom": 0}]}, "ground_state": {"method": "r²SCAN", "program": "dft", "energy_above_hull_meV_per_atom": 122}, "notes_on_the_results": {"notes": ["By their coarse meshes of k-points, the list's energies can be several meV off.", "Another structure of this formula, one built by analogy with a form of NbNi₃, in space group Pmmn, lies 21 meV per atom below the crystal.", "Spins are opposed in 2/3 of the Mn3–Mn3 pairs at 2.43 Å and in all of the Mn1–Mn3 pairs at 2.46 Å.", "This is the lowest state found from 71 collinear starts. The list's distances and energies, per Mn, are from rougher runs with fewer k-points, on one structure close to the final one. With the two compared states relaxed and with the full k-points, this state lies 48 meV per Mn below the state that parallel spins led to. Some spins of a parallel start turned over by themselves, so there is no relaxed parallel state to compare with. The list leaves out further states, from −186 up.", "In its magnetic order, a distortion strains the crystal by up to 1.5% and shifts atoms by up to 0.09 Å, which is averaged out in the structure that is given."]}}